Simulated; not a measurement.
{"formula": "ThPuP2", "space_group": "R-3m", "property": "electric field gradients and quadrupole couplings", "method": {"name": "r²SCAN", "program": "dft", "known_error": "In our tests on 74 crystals, none a known magnet or with a U, 83 quadrupole couplings lay typically 10% from the measured ones, but small ones can be far off, and in four salts with nearly degenerate d orbitals Fe's Mössbauer splittings were mostly 1.6 to 3 times too large."}, "notes": ["The gradients are for atoms at rest. Vzz is the tensor's principal value of largest size. A coupling is the size of eQVzz/h, for the isotope's tabulated quadrupole moment Q (Stone, IAEA, INDC(NDS)-0833, 2021).", "Spin–orbit coupling is left out, which can move the gradients at and beside Th and Pu. In our tests it moved some heavy elements' by next to nothing, and Bi's in Bi₂Se₃ by over half.", "We haven't compared a gradient at Th with measurement, so the known error doesn't cover it.", "The gradients are those of the magnetic state, whose order, uneven filling of the orbitals or slight distortion can give a site a gradient or an asymmetry that the structure's symmetry forbids. Where it makes a site's atoms differ, the largest is given. An NQR line leaves out the hyperfine field of that order, which would split it.", "The remaining notes are on the crystal's structure and ground state.", "A partly filled 5f shell has several states in r²SCAN, and a calculation can end in one that is up to 0.1 eV per atom above the lowest, with another gap and another ranking of the magnetic orders. In our tests, r²SCAN's volumes for metals with moments on plutonium ran from 6% too small to 10% too large.", "The ground state's moments on plutonium are the spins alone, without the orbital moments that spin–orbit coupling brings. The real moments on plutonium, and their order, may be quite different, and in many such metals they vanish.", "DFT can miss strong correlation in the 5f bands of plutonium, so the real states at the Fermi level may be quite different.", "r²SCAN can give a metal moments that are too large, or that the real one lacks, and can choose the wrong order."], "caution": "Some of these results are doubtful; see the notes after them.", "values": {"sites": {"Th": {"Vzz_1e21_V_per_m2": 0.56, "asymmetry": 0.0, "Vzz_axis": "along c", "isotope": "229Th", "quadrupole_coupling_size_MHz": 41.8, "highest_NQR_line_MHz": 12.5}, "Pu": {"Vzz_1e21_V_per_m2": null}, "P": {"Vzz_1e21_V_per_m2": -0.11, "asymmetry": 0.0}}}, "structure": {"cell": {"a": 4.109, "c": 20.099}, "sites": [["Th", "3a", 0, 0, 0], ["Pu", "3b", 0, 0, 0.5], ["P", "6c", 0, 0, 0.2487]], "relaxed_in": "r²SCAN", "starting_structure": "a calculated one from the Alexandria database"}, "ground_state": {"method": "r²SCAN", "program": "dft", "energy_above_hull_meV_per_atom": 0, "magnetic_order": "antiferromagnetic"}, "notes_on_the_results": {"notes": ["In 10²¹ V/m², Vzz comes out as −11.1 (asymmetry 0.00) at Pu. That isn't given as a value, since the f shell may be partly filled, and this calculation can't be relied on for which of its orbitals are filled.", "At P, a coarser mesh of k-points may change the gradient by up to a quarter, or by 0.04 × 10²¹ V/m² where it is small."]}, "run_times": {"this_property": ["r²SCAN single point with electric field gradients, 2 runs (8 atoms, spin-polarised): 31 s (1,024 k-points) and 48 s (2,000 k-points) on 16 vCPUs (Intel Xeon)."]}}